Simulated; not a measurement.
{"formula": "BaYTl2", "space_group": "P4/mmm", "property": "optical response and colour of a metal", "method": {"name": "r²SCAN", "program": "dft", "known_error": "In our tests on 21 metals, its reflectance near 633 nm missed the measured one by 4 percentage points in the median, but by 19 to 28 in copper, TiN and AuAl₂, and in an earlier test by 38 in VN."}, "notes": ["The spectrum is that of independent particles, without local fields or spin–orbit coupling. The free electrons' damping isn't calculated, but taken as 0.1 eV. The transitions between bands are smeared by 0.1 eV, and their lifetimes, which would smooth peaks and dips, are left out.", "A reflectance is a flat surface's at normal incidence, and the colour is that of its mirror reflection in daylight. They and ε are means over polarisations. The film is free-standing and has that mean ε, and the sunlight is AM1.5G. The sphere is far smaller than the wavelength, and a value for a range is a mean over photon energy.", "The lowest plasmon is taken as the first energy at which ε₁ rises through zero with an ε₂ under 2, or under 5 if that zero is sharp. The strongest peak of energy loss can lie far higher. Over 8 eV ε₁ often grazes zero, so the plasmon can be many eV wide, and another zero could have counted. Its energy hasn't been tested against measurement."], "structure": {"cell": {"a": 3.986, "c": 8.113}, "sites": [["Ba", "1a", 0, 0, 0], ["Y", "1b", 0, 0, 0.5], ["Tl", "2h", 0.5, 0.5, 0.2923]], "relaxed_in": "r²SCAN", "starting_structure": "a calculated one from the Alexandria database"}, "values": {"unscreened_plasma_energy_of_free_electrons_eV": 4.36, "least_unscreened_plasma_energy_over_polarisations_eV": 3.05, "polarisation_of_plasmon_and_onset": "across c", "lowest_plasmon_eV": 9.96, "interband_onset_eV": null, "reflectance_percent": {"450 nm": 53, "550 nm": 60, "633 nm": 63, "650 nm": 63}, "permittivity_at_633_nm": {"ε1": -8.0, "ε2": 21}, "interband_ε2": {"0.5 eV": 26, "0.75 eV": 20, "1 eV": 20, "1.25 eV": 24, "1.5 eV": 22, "2 eV": 20, "3 eV": 9.4, "5 eV": 6.5}, "plasmonic_quality_−ε1/ε2_at_633_nm": 0.38, "colour_CIELAB": {"L*": 82, "a*": -1, "b*": 6, "C*": 6}, "sunlight_absorbed_by_an_opaque_piece_percent": 41, "daylight_through_a_10_nm_film_percent": 26, "width_of_hyperbolic_range_eV": 0.0, "absorption_of_a_small_sphere_in_water_um2_per_um3": {"400 to 700 nm": 21, "700 to 1350 nm": 5.9}, "mean_interband_ε2_from_800_to_2500_nm": 22}, "ground_state": {"method": "r²SCAN", "program": "dft", "energy_above_hull_meV_per_atom": 17, "magnetic_order": "none"}, "notes_on_the_results": {"notes": ["The free electrons' plasma energy is 4.36 eV (4.9 across c and 3.0 along c). The plasmon is given for light polarised across c, where the crystal conducts best. That polarisation's ε₁ first rises through zero at 1.24 eV, but with an ε₂ of 19 that is too damped to count as a plasmon. The lowest zero that is sharp, or has little loss, is the plasmon at 9.96 eV.", "Up to 8 eV, the mean ε₂ of the transitions between bands has local peaks of 28 at 1.8 eV and 8.0 at 4.7 eV. For light polarised across c, the ε₂ of the transitions between bands is already over 1 at 0.3 eV, the lowest energy that is looked at, so no onset is given. A clear window, in which it stays under 1 just above the plasmon, is looked for only where the plasmon lies under 5 eV.", "The absorption of a small sphere of it in water has no strong, clear peak between 0.5 and 5 eV, but rises to 80 μm² per μm³ by 5 eV. The sphere's plasmon needs ε₁ near −3.5 and a small ε₂.", "From 0.52 eV to 1.24 eV, ε₁ is negative for one polarisation and positive for another, and that is the widest of several such stretches. But to count as hyperbolic it has to be larger in size than ε₂ in both, and no such range is 0.05 eV wide. Within that stretch it comes nearest at 0.92 eV, where ε is −14 + 18i across c and 14 + 30i along c."]}, "run_times": {"this_property": ["r²SCAN single point with independent-particle optics (4 atoms, 486 k-points, 71 bands, k·p interpolation between the k-points): 32 s on 4 vCPUs (Intel Xeon)."]}}